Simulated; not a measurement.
{"formula": "RbNpH2Cl8", "space_group": "P-1", "property": "effective masses", "method": {"name": "r²SCAN+rVV10 without spin–orbit coupling or phonons, as the bare bands' conductivity masses, averaged over each edge's carriers at 300 K", "program": "The DFT code and BoltzTraP2 26.3.1"}, "notes": ["A carrier's mass is the harmonic mean over directions.", "The distance to the next band is the least at one k-point, among the states within 0.1 eV of the edge.", "The moments are held in their order, which a real crystal may have lost at 300 K. Another order, even of nearly the same energy, can halve or double a heavy mass.", "Values are capped at 50 mₑ. A heavier mass is only rough, and the interpolation's noise can make it far too light.", "In reality an actinide's 5f bands are much changed by spin–orbit coupling and by correlation, which are left out, so the figures for any edge that is made of them are only a rough guide.", "The remaining notes are on the crystal's structure and ground state.", "A partly filled 5f shell has several states in r²SCAN, and a calculation can end in one that is up to 0.1 eV per atom above the lowest, with another gap and another ranking of the magnetic orders.", "The ground state's moments on neptunium are the spins alone, without the orbital moments that spin–orbit coupling brings. The real moments on neptunium, and their order, may be quite different, or they may vanish.", "r²SCAN puts the filled 5f levels of neptunium too high and the empty ones too low, so the real gap may be much wider than r²SCAN's, as it was by 1.5 to 2 eV in our tests of three dioxides.", "With spin–orbit coupling a gap in r²SCAN+rVV10 is usually too narrow, so it needn't be nearer the real one than the gap without.", "r²SCAN+rVV10 can choose the wrong magnetic order, or give one to a crystal that really has none."], "caution": "Some of these results are doubtful; see the notes after them.", "values": {"electron_mass_mₑ": 11, "electron_masses_by_direction_mₑ": {"along [1−10]": 3.8, "at 6° from [110]": "over 50", "at 6° from the normal to the ab plane": "over 50"}, "electron_mass_within_layers_mₑ": 18, "electron_density_of_states_mass_mₑ": 11, "effective_density_of_conduction_states_at_300_K_per_cm3": 9.4e+20, "distance_to_the_next_conduction_band_of_its_spin_eV": 0.03, "hole_mass_mₑ": "over 50", "hole_masses_by_direction_mₑ": {"at 10° from c": "over 50", "at 10° from the normal to the bc plane": "over 50", "at 8° from the normal to the ac plane": "over 50"}, "hole_mass_within_layers_mₑ": "over 50", "hole_density_of_states_mass_mₑ": 16, "effective_density_of_valence_states_at_300_K_per_cm3": 1.6e+21, "distance_to_the_next_valence_band_of_its_spin_eV": 0.35}, "structure": {"cell": {"a": 6.371, "b": 6.207, "c": 9.098, "alpha": 79.54, "beta": 74.58, "gamma": 78.13}, "sites": [["Rb", "1a", 0, 0, 0], ["Np", "1b", 0, 0, 0.5], ["H", "2i", 0.3025, 0.5309, 0.7309], ["Cl", "2i", 0.2554, 0.0871, 0.6416], ["Cl", "2i", 0.2447, 0.6322, 0.4692], ["Cl", "2i", 0.2277, 0.1618, 0.2459], ["Cl", "2i", 0.2946, 0.4824, 0.8769]], "relaxed_in": "r²SCAN+rVV10", "starting_structure": "a calculated one from the Alexandria database"}, "ground_state": {"method": "r²SCAN+rVV10", "program": "dft", "energy_above_hull_meV_per_atom": 24, "magnetic_order": "antiferromagnetic"}, "notes_on_the_results": {"notes": ["Electrons: 3.77 mₑ along [1−10], 520 at 6° from [110] and 1200 at 6° from the normal to the ab plane, with a harmonic mean of 11.2. Within the layers the mass runs from 8.96 mₑ at 11° from the normal to the ac plane to 1100 at 6° from c, with a harmonic mean of 17.8, or 15.2 with the heavier counted as 50. Their density-of-states mass, with all bands and valleys, is 11.2 mₑ. At the edge's own wavevector, the next band of its spin lies 0.08 eV higher. Among the states within 0.1 eV of the edge, that vertical distance falls to about 0.03 eV.", "Holes: 98 mₑ at 10° from c, 240 at 10° from the normal to the bc plane and 410 at 8° from the normal to the ac plane, with a harmonic mean of 180. Within the layers the mass runs from 99 mₑ at 3° from c to 410 at 10° from the normal to the ac plane, with a harmonic mean of 160. Their density-of-states mass, with all bands and valleys, is 16.2 mₑ. At the edge's own wavevector, the next band of its spin lies 0.36 eV lower. Among the states within 0.1 eV of the edge, that vertical distance falls to about 0.35 eV.", "The gap of these bands, 1.10 eV, is well under HSE06's, 2.63, so their edges may be other states than the real ones, or have other shapes.", "The magnetic cell is twice as large as the crystal's primitive cell. That folds the bands, so the next band can be the same one, brought from another wavevector.", "The remaining notes are on the crystal's structure and ground state.", "The crystal's relaxation moved far from the starting structure."], "on_the_method": {"known_error": "We have no test on magnets or on bands as narrow as its electrons' and holes', whose masses depend strongly on the functional, and whose real carriers often hop as small polarons."}}, "run_times": {"this_property": ["r²SCAN+rVV10 single point with band energies, 5 runs (24 atoms, 60 k-points, spin-polarised): from 95 s (bands at 46 k-points) to 4.6 min (bands at 320 k-points) on 16 vCPUs (Intel Xeon), summing to 17 min.", "BoltzTraP2, band interpolation and Boltzmann transport (24 atoms, 12 bands, 130 irreducible k-points): 3 s on 4 vCPUs (AMD EPYC).", "Together these used 4.5 vCPU-hours."]}}